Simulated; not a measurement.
{"formula": "Ti2Rh3Sn", "space_group": "P-3m1", "property": "plasma frequency and Fermi velocity", "method": {"name": "r²SCAN", "program": "The DFT code and BoltzTraP2 26.3.1", "known_error": "In our tests on 28 metals, its plasma frequencies missed the measured ones by 13% in the median and were mostly too high, most of all in the magnets Fe and FeSn, at 1.7 and 2.6 times the measured."}, "notes": ["BoltzTraP2 interpolated the bands from 846 irreducible k-points. The sums over the Fermi surface are at 300 K, without spin–orbit coupling. The plasma frequency is Drude's, unscreened. All electrons are taken to have one mean free path λ, which isn't calculated. Correlations that make electrons heavier are left out."], "structure": {"cell": {"a": 4.384, "c": 11.21}, "sites": [["Ti", "1a", 0, 0, 0], ["Ti", "1b", 0, 0, 0.5], ["Ti", "2d", "1/3", "2/3", 0.1703], ["Rh", "2c", 0, 0, 0.2182], ["Rh", "2d", "1/3", "2/3", 0.4301], ["Rh", "2d", "1/3", "2/3", 0.9294], ["Sn", "2d", "1/3", "2/3", 0.6718]], "relaxed_in": "r²SCAN", "starting_structure": "a calculated one from the Alexandria database"}, "values": {"plasma_frequency_eV": 2.36, "rms_fermi_velocity_1e5_m_per_s": 2.19, "resistivity_times_mean_free_path_1e-16_ohm_m2": 20.8, "lowest_plasma_frequency_eV": 2.21, "highest_plasma_frequency_eV": 2.63, "resistivity_times_mean_free_path_along_best_axis_1e-16_ohm_m2": 16.3, "resistivity_times_mean_free_path_along_worst_axis_1e-16_ohm_m2": 24.1}, "ground_state": {"method": "r²SCAN", "program": "dft", "energy_above_hull_meV_per_atom": 50, "magnetic_order": "none"}, "notes_on_the_results": {"notes": ["The plasma frequency is 2.21 eV in the ab plane and 2.63 along c, with a root mean square of 2.36. On their own k-mesh, these sums have 0.69 states per eV and atom at the Fermi level.", "The resistivity times λ is 24.1 × 10⁻¹⁶ Ω m² in the ab plane and 16.3 along c, with a harmonic mean of 20.8."]}, "run_times": {"this_property": ["r²SCAN single point with band energies (12 atoms, 243 k-points, bands at 60 k-points): 20 s on 4 vCPUs (AMD EPYC).", "r²SCAN single point with band energies, 6 runs (12 atoms, 243 k-points): from 19 s (bands at 320 k-points) to 30 s (bands at 846 k-points) on 16 vCPUs (AMD EPYC), summing to 2.4 min.", "BoltzTraP2, band interpolation and Boltzmann transport, 4 runs (12 atoms, 7 bands): from 4 s (60 irreducible k-points) to 6 s (846 irreducible k-points) on 4 vCPUs (AMD EPYC), summing to 19 s.", "Together these used 41 vCPU-minutes."]}}